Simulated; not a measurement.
{"formula": "Mg30FeCrO32", "space_group": "Pmmm", "property": "band gap", "method": {"name": "HSE06, without phonons or spin–orbit coupling", "program": "dft", "known_error": "In our tests on 44 magnetic insulators of 3d metals, HSE06 missed the measured gap, mostly an edge of absorption, by 0.7 eV on average, and was usually too wide."}, "notes": ["Whether the gap is direct is left open, since the calculated cell is nearly 32 copies of a smaller one, whose bands it folds together.", "Excitations within a partly filled d shell can absorb light far below this gap.", "The remaining notes are on the crystal's structure and ground state.", "r²SCAN+U can choose the wrong magnetic order, or give one to a crystal that really has none.", "With a U, an order of the d orbitals can distort a crystal far more than it really does."], "caution": "The crystal's structure or ground state is in some doubt; see the notes after the results.", "values": {"band_gap_eV": 2.8, "gap_type": null, "least_direct_gap_eV": null, "sizes_of_the_largest_moments_within_atomic_spheres_μB": {"Fe": 3.43, "Cr": 3.15}}, "structure": {"cell": {"a": 8.384, "b": 8.439, "c": 8.48}, "sites": [["Mg", "1a", 0, 0, 0], ["Mg", "1b", 0.5, 0, 0], ["Mg", "1c", 0, 0, 0.5], ["Mg", "1d", 0.5, 0, 0.5], ["Mg", "1e", 0, 0.5, 0], ["Mg", "1h", 0.5, 0.5, 0.5], ["Mg", "4u", 0, 0.25, 0.2485], ["Mg", "4v", 0.5, 0.2504, 0.2498], ["Mg", "4w", 0.2501, 0, 0.25], ["Mg", "4x", 0.2492, 0.5, 0.2493], ["Mg", "4y", 0.2501, 0.2484, 0], ["Mg", "4z", 0.2501, 0.2485, 0.5], ["Fe", "1f", 0.5, 0.5, 0], ["Cr", "1g", 0, 0.5, 0.5], ["O", "2i", 0.2495, 0, 0], ["O", "2j", 0.2505, 0, 0.5], ["O", "2k", 0.2523, 0.5, 0], ["O", "2l", 0.2466, 0.5, 0.5], ["O", "2m", 0, 0.2482, 0], ["O", "2n", 0, 0.2448, 0.5], ["O", "2o", 0.5, 0.243, 0], ["O", "2p", 0.5, 0.2501, 0.5], ["O", "2q", 0, 0, 0.2497], ["O", "2r", 0, 0.5, 0.2364], ["O", "2s", 0.5, 0, 0.2511], ["O", "2t", 0.5, 0.5, 0.258], ["O", "8A", 0.25, 0.2505, 0.2501]], "relaxed_in": "r²SCAN+U (U = 2.5 eV on Fe and 1 eV on Cr)", "starting_structure": "a calculated one from the Materials Project"}, "ground_state": {"method": "r²SCAN+U", "program": "dft", "energy_above_hull_meV_per_atom": 30, "band_gap_eV": 1.56, "magnetic_order": "ferrimagnetic"}, "notes_on_the_results": {"notes": ["The remaining notes are on the crystal's structure and ground state.", "The crystal's relaxation began in space group P4/mmm with 64 atoms in the primitive cell, and didn't keep that symmetry.", "The lowest calculated mixture of competing phases rests on the fitted energy of Fe, with which that metal's compounds are usually off by 0.1 eV for each of its atoms, and seldom by over 0.3. Alloys and other metal-rich compounds of Fe are left out in r²SCAN+U, and one of them might lower the mixture."]}, "run_times": {"this_property": ["HSE06 single point with band energies (64 atoms, 8 k-points, bands at 4 k-points, spin-polarised): 90 s on 32 vCPUs (Intel Xeon)."]}}